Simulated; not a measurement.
{"formula": "Mg2Rh3In3", "space_group": "Immm", "property": "optical response and colour of a metal", "method": {"name": "r²SCAN", "program": "dft", "known_error": "In our tests on 21 metals, its reflectance near 633 nm missed the measured one by 4 percentage points in the median, but by 19 to 28 in copper, TiN and AuAl₂, and in an earlier test by 38 in VN."}, "notes": ["The spectrum is that of independent particles, without local fields or spin–orbit coupling. The free electrons' damping isn't calculated, but taken as 0.1 eV. The transitions between bands are smeared by 0.1 eV, and their lifetimes, which would smooth peaks and dips, are left out.", "A reflectance is a flat surface's at normal incidence, and the colour is that of its mirror reflection in daylight. They and ε are means over polarisations. The film is free-standing and has that mean ε, and the sunlight is AM1.5G. The sphere is far smaller than the wavelength, and a value for a range is a mean over photon energy.", "The lowest plasmon is taken as the first energy at which ε₁ rises through zero with an ε₂ under 2, or under 5 if that zero is sharp. The strongest peak of energy loss can lie far higher. Over 8 eV ε₁ often grazes zero, so the plasmon can be many eV wide, and another zero could have counted. Its energy hasn't been tested against measurement."], "structure": {"cell": {"a": 3.451, "b": 4.421, "c": 17.868}, "sites": [["Mg", "4i", 0, 0, 0.2592], ["Rh", "2a", 0, 0, 0], ["Rh", "4j", 0.5, 0, 0.3742], ["In", "2c", 0.5, 0.5, 0], ["In", "4j", 0.5, 0, 0.121]], "relaxed_in": "r²SCAN", "starting_structure": "a calculated one from the Alexandria database"}, "values": {"unscreened_plasma_energy_of_free_electrons_eV": 4.46, "least_unscreened_plasma_energy_over_polarisations_eV": 3.27, "polarisation_of_plasmon_and_onset": "along a", "lowest_plasmon_eV": 14.67, "interband_onset_eV": null, "reflectance_percent": {"450 nm": 45, "550 nm": 48, "633 nm": 52, "650 nm": 52}, "permittivity_at_633_nm": {"ε1": -0.59, "ε2": 18}, "interband_ε2": {"0.5 eV": 47, "0.75 eV": 29, "1 eV": 22, "1.25 eV": 17, "1.5 eV": 15, "2 eV": 17, "3 eV": 9.8, "5 eV": 8.3}, "plasmonic_quality_−ε1/ε2_at_633_nm": 0.03, "colour_CIELAB": {"L*": 75, "a*": 1, "b*": 4, "C*": 4}, "sunlight_absorbed_by_an_opaque_piece_percent": 44, "daylight_through_a_10_nm_film_percent": 30, "width_of_hyperbolic_range_eV": 0.0, "absorption_of_a_small_sphere_in_water_um2_per_um3": {"400 to 700 nm": 19, "700 to 1350 nm": 7.1}, "mean_interband_ε2_from_800_to_2500_nm": 24}, "ground_state": {"method": "r²SCAN", "program": "dft", "energy_above_hull_meV_per_atom": 98, "magnetic_order": "none"}, "notes_on_the_results": {"notes": ["The free electrons' plasma energy is 4.46 eV (5.8 along a, 3.9 along b and 3.3 along c). The plasmon is given for light polarised along a, where the crystal conducts best. That polarisation's ε₁ first rises through zero at 2.20 eV, but with an ε₂ of 12 that is too damped to count as a plasmon. The lowest zero that is sharp, or has little loss, is the plasmon at 14.67 eV.", "Up to 8 eV, the mean ε₂ of the transitions between bands has a local peak of 13 at 4.3 eV. For light polarised along a, the ε₂ of the transitions between bands is already over 1 at 0.3 eV, the lowest energy that is looked at, so no onset is given. A clear window, in which it stays under 1 just above the plasmon, is looked for only where the plasmon lies under 5 eV.", "At 633 nm, by axis, ε is −1.4 + 12i along a, −0.97 + 18i along b and 0.66 + 22i along c. Depending on the polarisation, it reflects 48% along a, 53% along b and 55% along c, a contrast of 7 points.", "The absorption of a small sphere of it in water has no strong, clear peak between 0.5 and 5 eV, but rises to 59 μm² per μm³ by 5 eV. The sphere's plasmon needs ε₁ near −3.5 and a small ε₂.", "From 1.10 eV to 1.98 eV, ε₁ is negative for one polarisation and positive for another, and that is the widest of several such stretches. But to count as hyperbolic it has to be larger in size than ε₂ in both, and no such range is 0.05 eV wide. Within that stretch it comes nearest at 1.70 eV, where ε is −2.8 + 10i along a, 1.3 + 19i along b and 5.3 + 20i along c."]}, "run_times": {"this_property": ["r²SCAN single point with independent-particle optics (8 atoms, 480 k-points, 240-point k-mesh for the optics, 114 bands, k·p interpolation between the k-points): 76 s on 4 vCPUs (Intel Xeon)."]}}